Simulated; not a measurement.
{"formula": "Cs6H5Br", "space_group": "C2/m", "property": "Bader charges", "method": {"name": "r²SCAN+rVV10, with Bader's analysis of the density", "program": "our DFT code", "known_error": "In our tests on over 100 crystals, our DFT code's and VASP's mean charges of an element differed by 0.01 e in the median, and by about 0.3 e at most, in perchlorates, where our DFT code's match a calculation with all the electrons."}, "notes": ["A Bader charge is not an oxidation state: in a salt it's usually smaller, and in an alloy it also counts how the atoms share the space.", "Our own script averages the atoms' charges, and gives any maximum of the density on a bond between two like atoms of a non-metal or metalloid to those atoms.", "The remaining notes are on the crystal's structure and ground state.", "The gap in r²SCAN+rVV10 is typically 20 to 30% too narrow, by our tests."], "values": {"mean_charges_e": {"Cs": 0.78, "H": -0.77, "Br": -0.82}, "mean_basin_volumes_Å3": {"Cs": 42.6, "H": 21.5, "Br": 45.1}}, "structure": {"cell": {"a": 7.977, "b": 13.787, "c": 7.945, "beta": 109.69}, "sites": [["Cs", "4i", 0.2328, 0, 0.7708], ["Cs", "8j", 0.2296, 0.1806, 0.2404], ["H", "2a", 0, 0, 0], ["H", "4g", 0, 0.3388, 0], ["H", "4h", 0, 0.1688, 0.5], ["Br", "2d", 0, 0.5, 0.5]], "relaxed_in": "r²SCAN+rVV10", "starting_structure": "a calculated one from the Alexandria database"}, "ground_state": {"method": "r²SCAN+rVV10", "program": "our DFT code", "energy_above_hull_meV_per_atom": 30, "magnetic_order": "none"}, "run_times": {"this_property": ["Our DFT code, r²SCAN+rVV10 single point with Bader charges (12 atoms, 96 k-points): 13 s on 16 vCPUs (Intel Xeon)."]}}